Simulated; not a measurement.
{"formula": "NaHF2", "space_group": "I4/mcm", "property": "Seebeck coefficient against doping and temperature", "of": {"carriers": "holes"}, "method": {"name": "Boltzmann equation at a constant relaxation time, on HSE06's bands with spin–orbit coupling, as our own script fitted them to its levels and r²SCAN's", "program": "The DFT code and BoltzTraP2 26.3.1", "known_error": "In our only tests with gaps over 1 eV in r²SCAN, on three oxides and TiCoSb, whose gaps reach 2.2 eV, it fell short of all 14 measured coefficients, typically by a third."}, "notes": ["BoltzTraP2 interpolated the bands from 298 k-points that symmetry leaves distinct, and misses further points near the edges by about 1 meV.", "Each mass is that of one parabolic band with as many holes and the same conductivity or Seebeck coefficient.", "While one sign of carrier conducts, the coefficient depends on how the relaxation time changes with energy, and not on its length. The second set of values has scattering in proportion to the density of states, which in doped crystals missed measurements by more, nearly always falling short, and sometimes had the wrong sign.", "Doping only moves the Fermi level in the static crystal's bands, which is crude at 10²¹ per cm³. Phonon drag and polarons are left out, and whether the crystal can be so doped or so heated isn't calculated.", "The remaining notes are on the crystal's structure and ground state.", "The gap of a halide in r²SCAN is typically 25 to 35% too narrow, by our tests."], "caution": "Some of these results are doubtful; see the notes after them.", "values": {"net_doping_per_cm3": [1e+18, 1e+19, 1e+20, 1e+21], "seebeck_coefficient_microvolt_per_K": {"300 K": [845, 647, 449, 255], "600 K": [915, 716, 518, 320], "900 K": [943, 744, 546, 347]}, "seebeck_coefficient_with_scattering_by_density_of_states_microvolt_per_K": {"300 K": [806, 608, 411, 224], "600 K": [897, 699, 501, 305], "900 K": [933, 735, 537, 339]}, "seebeck_coefficient_by_axis_microvolt_per_K": {"a": {"300 K": [846, 648, 450, 256], "600 K": [915, 717, 519, 321], "900 K": [943, 744, 546, 347]}, "c": {"300 K": [793, 595, 397, 203], "600 K": [869, 673, 475, 279], "900 K": [951, 755, 557, 362]}}, "conductivity_over_relaxation_time_1e18_per_ohm_m_s": {"300 K": [0.0091, 0.091, 0.9, 8.9], "600 K": [0.0086, 0.086, 0.86, 8.6], "900 K": [0.0081, 0.081, 0.8, 8.0]}, "conductivity_over_relaxation_time_by_axis_1e18_per_ohm_m_s": {"a": {"300 K": [0.013, 0.13, 1.3, 13], "600 K": [0.013, 0.13, 1.3, 13], "900 K": [0.012, 0.12, 1.2, 12]}, "c": {"300 K": [0.00049, 0.0049, 0.049, 0.44], "600 K": [0.00031, 0.0031, 0.031, 0.29], "900 K": [0.00026, 0.0026, 0.026, 0.26]}}, "fermi_level_below_the_valence_band_top_eV": {"300 K": [-0.19, -0.13, -0.07, -0.01], "600 K": [-0.43, -0.32, -0.2, -0.07], "900 K": [-0.69, -0.51, -0.33, -0.15]}, "conductivity_mass_in_electron_masses": {"300 K": [3.1, 3.1, 3.1, 3.2], "600 K": [3.3, 3.3, 3.3, 3.3], "900 K": [3.5, 3.5, 3.5, 3.5]}, "seebeck_mass_in_electron_masses": {"300 K": [15, 15, 15, 15], "600 K": [13, 13, 13, 13], "900 K": [11, 11, 11, 11]}, "highest_power_factor_over_relaxation_time_1e10_W_per_m_K2_s": {"300 K": 58, "600 K": 88, "900 K": 97}, "doping_at_that_power_factor_per_cm3": {"300 K": 1e+21, "600 K": 1e+21, "900 K": 1e+21}, "seebeck_coefficient_at_that_power_factor_microvolt_per_K": {"300 K": 255, "600 K": 320, "900 K": 347}, "gap_of_these_bands_eV": 9.46}, "structure": {"cell": {"a": 5.145, "c": 5.753}, "sites": [["Na", "4a", 0, 0, 0.25], ["H", "4d", 0, 0.5, 0], ["F", "8h", 0.1563, 0.6563, 0]], "relaxed_in": "r²SCAN", "starting_structure": "a calculated one from the Materials Cloud three-dimensional crystals database, as copied in the data set Massive Atomic Diversity"}, "ground_state": {"method": "r²SCAN", "program": "dft", "energy_above_hull_meV_per_atom": 18, "magnetic_order": "none"}, "notes_on_the_results": {"notes": ["The bands are r²SCAN's, corrected by a fit to HSE06's own levels at 81 k-points. Near the edges the fit misses a point that is left out of it by about 9 meV, on average.", "The bands have a gap of 9.46 eV, against a gap of 8.07 eV in r²SCAN with spin–orbit coupling.", "Within 0.3 eV of their top, the valence bands have maxima at a point near k = (0.12, 0.13, 0.06) (4 valleys), at the zone-boundary point k = (0, 0, 1) (one valley, 0.03 eV lower) and at Γ (one valley, 0.08 eV lower). Here k is in the reciprocal axes of the conventional cell. Valleys with a barrier of under 15 meV between them count as one.", "The values without an axis are for grains of all orientations side by side. It can conduct under 5% as well along c as it does at best, so the coefficient there is of little use.", "The highest power factor is sought among the dopings of 10¹⁷ to 10²¹ per cm³ that give the coefficient the carriers' own sign, and leave the Fermi level within 0.5 eV of the gap. At 300, 600 and 900 K it is still rising at one of those limits.", "The remaining notes are on the crystal's structure and ground state.", "The crystal lies 18 meV per atom above another structure of this formula, a measured one (COD 1541847) in space group R-3m."]}, "run_times": {"this_property": ["r²SCAN+SOC single point with band energies, 3 runs (8 atoms, 5×5×5 k-mesh): from 6 s (bands at 59 k-points) to 9 s (bands at 218 k-points) on 16 vCPUs (Intel Xeon), summing to 21 s.", "r²SCAN+SOC single point with band energies, 3 runs (8 atoms, 5×5×5 k-mesh): from 7 s (bands at 13 k-points) to 8 s (bands at 16 k-points) on 4 vCPUs (Intel Xeon), summing to 22 s.", "Gaussian-process model of a hybrid's correction to the bands, 4 runs: 1 to 3 s each on 4 vCPUs (AMD EPYC), summing to 8 s.", "HSE06+SOC single point with band energies, 3 runs (8 atoms, 4×4×4 k-mesh, light settings): from 24 s to 41 s (both of those: bands at 20 k-points) on 16 vCPUs (Intel Xeon), summing to 1.8 min.", "BoltzTraP2, band interpolation and Boltzmann transport (8 atoms, 8 bands, 298 irreducible k-points): 10 s on 4 vCPUs (AMD EPYC).", "BoltzTraP2, band interpolation and search for valleys (8 atoms, 8 bands, 298 irreducible k-points): 6 s on 4 vCPUs (AMD EPYC).", "Together these used 37 vCPU-minutes."]}}